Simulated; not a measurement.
{"step": "CHCHC(CHC)CHC* + O* → CCHC(CHC)CHC* + OH*", "face": "Co(0001)", "about": "Part of a network of reactions for the thermal atomic layer deposition of Co on itself. The slab was cut from the crystal at rev-vdW-DF2's lattice (a = 2.478, c = 4.003 Å), and is 6.0 Å thick, with its lowest 50% of atoms held. It's a magnet in rev-vdW-DF2, with up to 1.7 μB on an atom, and the learned potentials that proposed its structures take no spin. In rev-vdW-DF2's tests of this slab with Cl, CO and an adatom, a finer k-mesh than the energies' moved an energy of adsorption by up to 0.02 eV (1.2%), a wider cell (where the site was the same) by 0.01 eV (0.7%), and more held layers by 0.02 eV (0.9%), where the percentages are of those energies' mean size. r²SCAN+rVV10 makes the clean slab a stronger magnet than rev-vdW-DF2 does (1.80 μB an atom against 1.67), and can stand apart on it: counted from CH₄ and H₂, it puts a C atom 0.67 eV higher, against at most 0.13 on the pure metals without spin.", "method": "Plane-wave PAW DFT in our DFT code. rev-vdW-DF2 made the structures and vibrations, from starts that learned potentials proposed, and r²SCAN+rVV10, optB88-vdW and RPBE are single points on those structures. optB88-vdW is close kin to rev-vdW-DF2, so their agreement shows little, and RPBE has no dispersion, so it binds large fragments too weakly. A star marks what is adsorbed. Each fragment is alone in its cell on a clean face, where a film that grows is crowded and rough. Energies are electronic, with no zero-point energy unless they say so. The slab is Co64, with its lowest 32 atoms held, in a cell of 0.85 nm² by 22.5 Å, with a dipole correction. Its k-mesh is 2×2 shifted for structures and 3×3 shifted for energies, which are extrapolated from a Gaussian smearing of 0.2 eV. Each energy had a search for lower electronic states. rev-vdW-DF2's also tested for a magnet, and the other methods have spin only where it found one. Wavenumbers are with the slab held still, so by the reduced mass the stretch of a bond to one of its atoms is too low, by up to about half where that atom is much the lighter. Reactants and products are each at their lowest found, and apart, from runs that aren't among those timed here. Atoms count as bonded within 1.22 times the sum of their covalent radii plus 0.1 Å, and hollows of different stacking aren't told apart.", "search": "The learned potential PET-MAD began 18 scans and 40 guesses with the bonds half made, and refined the lowest, which it also tried at 24 other places. Another learned potential climbed from 32 copies of the lowest tops. DFT tried 3 of the lowest paths, and a lower one may exist. Moves between sites and conformers are taken to be faster than the step. One calculator jumped between all these structures, which is the likely cause of any warning on its trajectory's energy.", "known_errors": ["Against 15 barriers of small molecules on Ru, Rh, Ir and NiAl, derived from measurements (three are those of functionals that match molecular beams, one of them RPBE), the mean absolute error was 0.41 eV (46% of the mean size) in rev-vdW-DF2, 0.50 (55%) in r²SCAN+rVV10, 0.35 (39%) in optB88-vdW and 0.16 (18%) in RPBE. On average rev-vdW-DF2 put the 7 from the gas 0.56 eV (77%) too low, the 5 splittings on the surface 0.29 eV (31%) too low and the 3 recombinations 0.28 eV (22%) too high. In rev-vdW-DF2, 29 differences between them of over 0.2 eV (0.87 on average) were 58% off, and 86% had the right sign. So rev-vdW-DF2 missed our pass mark (0.2 eV and 25%, with differences under 50% off and 85% right in sign). RPBE met it. Trends between faces are barely tested. No measured case had a halogen, a precursor or a large ligand, or was on Mo or a silicide.", "A random 162 steps were searched again on PET-MAD alone, about three times as hard and from another seed. In rev-vdW-DF2 its top was over 0.1 eV lower (about 14% of a typical barrier) in 24, and that much higher in 11. Only 10 of the lower ones were converged saddles that lead to the products, and those were at most 0.5 eV lower.", "As a test of the program alone, VASP made r²SCAN+rVV10 single points on the same structures for 1099 steps of smaller fragments without spin. Its barriers differed from our DFT code's by a mean 0.004 eV (0.6% of their mean size), and by at most 0.03."], "outcome": "The top is a saddle that was converged on DFT's forces, with a negative curvature along its mode. DFT relaxations from its two sides gave the structures before and after it. Those could stop at 0.05 eV/Å, so either may be a shelf and no true minimum.", "top_above_the_reactants_eV": {"rev-vdW-DF2": 1.26, "r²SCAN+rVV10": 1.22, "optB88-vdW": 1.32, "RPBE": 1.28, "range": "0.10 eV, 8% of their mean size (0.10 eV without RPBE)"}, "reaction_energy_eV": {"rev-vdW-DF2": 0.33, "r²SCAN+rVV10": 0.32, "optB88-vdW": 0.34, "RPBE": 0.33, "range": "0.02 eV, 6% of their mean size (0.02 eV without RPBE)", "signs": "agree"}, "rates": {"about": "By transition-state theory, at kT/h over the highest in free energy of the top and the two sides, with no tunnelling, diffusion or count of equivalent paths. Where two fragments meet, a constant is per site, and is to be multiplied by both coverages. The adsorbate's atoms vibrate harmonically on a rigid slab, with imaginary modes and those under 50 cm⁻¹ raised to that, which understates the entropy of what is loosely bound.", "°C": [200, 300, 400], "forward": {"rev-vdW-DF2_zero_point_change_to_the_top_eV": -0.14, "rev-vdW-DF2_prefactor_over_the_top_at_300_°C_per_s": "1.0e+13", "log10_rate_constant_per_s": {"rev-vdW-DF2": [1.0, 3.1, 4.7], "r²SCAN+rVV10": [1.4, 3.5, 5.0], "optB88-vdW": [0.3, 2.6, 4.2], "RPBE": [0.8, 3.0, 4.5], "range": [1.1, 0.9, 0.8], "range_without_RPBE": [1.1, 0.9, 0.8]}}, "backward": {"rev-vdW-DF2_zero_point_change_to_the_top_eV": -0.13, "rev-vdW-DF2_prefactor_over_the_top_at_300_°C_per_s": "5.4e+12", "log10_rate_constant_per_s": {"rev-vdW-DF2": [4.2, 5.7, 6.8], "r²SCAN+rVV10": [4.5, 6.0, 7.0], "optB88-vdW": [3.7, 5.3, 6.4], "RPBE": [4.1, 5.6, 6.7], "range": [0.8, 0.7, 0.6], "range_without_RPBE": [0.8, 0.7, 0.6]}}}, "in_rev-vdW-DF2": {"apart": {"CHCHC(CHC)CHC*": "C to 3 Co (×3); C to 1 Co (×4)", "O*": "O to 3 Co", "CCHC(CHC)CHC*": "C to 3 Co (×3); C to 1 Co (×3)", "OH*": "O to 3 Co"}, "along_the_path": {"before": {"eV_against_the_top_on_the_structures_mesh": -0.72, "parting_C10–H11_Å": 1.11, "forming_H11–O12_Å": 2.09, "bonded": "C to 3 Co (×3); C to 1 Co (×3); O to 3 Co"}, "top": {"eV_against_the_top_on_the_structures_mesh": 0.0, "parting_C10–H11_Å": 1.42, "forming_H11–O12_Å": 1.26, "bonded": "C to 3 Co (×3); C to 1 Co (×3); O to 3 Co"}, "after": {"eV_against_the_top_on_the_structures_mesh": -0.72, "parting_C10–H11_Å": 3.72, "forming_H11–O12_Å": 0.97, "bonded": "C to 3 Co (×3); C to 1 Co (×4); O to 3 Co"}}, "at_the_top": {"bonds_to_the_slab_Å": {"C1–Co(s)": [1.88, 1.9, 1.9], "C2–Co(s)": [2.09], "C5–Co(s)": [2.04], "C7–Co(s)": [1.87, 1.88, 1.91], "C8–Co(s)": [2.02], "C10–Co(s)": [1.89, 1.95, 2.02], "O12–Co(s)": [1.9, 1.91, 2.16]}, "own_bonds_Å": {"C1–C2": 1.43, "C2–C4": 1.47, "C4–C5": 1.47, "C5–C7": 1.43, "C4–C8": 1.45, "C8–C10": 1.42}, "bader_charge_e": -2.29, "bader_charges_e": {"C1": -0.51, "C2": -0.1, "C4": -0.06, "C5": -0.1, "C7": -0.47, "C8": -0.1, "C10": -0.55, "O12": -1.0}, "work_function_eV": {"clean": 5.21, "with_it": 4.71}, "d_band_centre_of_the_bonded_atoms_when_clean_eV": -1.39, "moment_of_the_cell_μB": {"clean": 106.89, "with_it": 102.06}, "largest_move_of_a_slab_atom_Å": 0.19, "wavenumbers_cm-1": "1551i 186 226 281 300 316 361 391 424 428 438 473 496 503 528 544 593 604 698 753 774 792 864 905 1095 1133 1136 1170 1220 1252 1296 1332 1385 3019 3028 3035", "structure_Å": "C1 0.00 0.00 1.26; C2 -1.08 -0.51 2.04; H3 -0.97 -1.42 2.64; C4 -2.40 0.15 1.99; C5 -3.65 -0.63 1.98; H6 -3.68 -1.57 2.54; C7 -4.78 -0.11 1.28; C8 -2.50 1.59 1.99; H9 -1.75 2.17 2.54; C10 -3.62 2.21 1.36; H11 -4.31 3.41 1.69; O12 -5.07 4.36 1.36; Co(s) -1.16 -0.77 -0.03; Co(s) 1.35 -0.72 0.13; Co(s) 0.10 1.45 0.06; Co(s) -3.60 -0.79 -0.06; Co(s) -6.12 -0.73 0.12; Co(s) -4.86 1.40 0.19; Co(s) -2.35 1.46 -0.02; Co(s) -3.55 3.62 0.02; Co(s) -6.18 3.55 0.06; Co(s) -4.85 5.73 0.05"}}, "doubts": ["Some of these results are doubtful; see the notes after them."], "notes_on_the_results": {"doubts": ["CHCHC(CHC)CHC* changes the cell's moment by -5.2 μB in rev-vdW-DF2, but by -2.0 in r²SCAN+rVV10, so their magnetic states may differ.", "CCHC(CHC)CHC* changes the cell's moment by -6.0 μB in rev-vdW-DF2, but by -2.5 in r²SCAN+rVV10, so their magnetic states may differ.", "The top changes the cell's moment by -4.8 μB in rev-vdW-DF2, but by -1.5 in r²SCAN+rVV10, so their magnetic states may differ."]}, "run_times": ["a search for a fragment's poses with the learned potential PET-MAD (75 atoms): 545 s on 16 vCPUs (AMD EPYC).", "a search for a step's saddles with the learned potential PET-MAD (76 atoms): 1,340 s on 16 vCPUs (AMD EPYC).", "rev-vdW-DF2 search for a saddle and its ends in our DFT code, with the learned potential PET-MAD choosing the steps, 2 runs (76 atoms): 594 to 982 s each on 16 vCPUs (AMD EPYC).", "rev-vdW-DF2 relaxation of a slab in our DFT code (64 atoms): 82 s on 16 vCPUs (Intel Xeon).", "rev-vdW-DF2 single point on a slab in our DFT code, with a search for lower electronic states, 3 runs (64 to 76 atoms): 138 to 294 s each on 16 vCPUs (AMD EPYC, Intel Xeon).", "r²SCAN+rVV10 single point on a slab in our DFT code, with a search for lower electronic states, 2 runs (64 to 76 atoms): 241 to 408 s each on 16 vCPUs (AMD EPYC).", "optB88-vdW single point on a slab in our DFT code, with a search for lower electronic states, 2 runs (64 to 76 atoms): 214 to 277 s each on 16 vCPUs (AMD EPYC, Intel Xeon).", "RPBE single point on a slab in our DFT code, with a search for lower electronic states, 2 runs (64 to 76 atoms): 124 to 246 s each on 16 vCPUs (AMD EPYC).", "searches for saddles and their ends with a learned potential, and not DFT (76 atoms): 6 s on one shared H100.", "rev-vdW-DF2 force constants of an adsorbate by finite differences in our DFT code, 2 runs (76 atoms): 1,023 to 1,275 s each on 16 vCPUs (Intel Xeon)."]}